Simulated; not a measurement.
{"formula": "Y3Mg3CuZn2", "space_group": "P-62m", "property": "Bader charges", "method": {"name": "r²SCAN, with Bader's analysis of the density", "program": "our DFT code", "known_error": "In our tests on over 100 crystals, our DFT code's and VASP's mean charges of an element differed by 0.01 e in the median, and by about 0.3 e at most, in perchlorates, where our DFT code's match a calculation with all the electrons."}, "notes": ["A Bader charge is not an oxidation state: in a salt it's usually smaller, and in an alloy it also counts how the atoms share the space.", "Our own script averages the atoms' charges, and gives any maximum of the density on a bond between two like atoms of a non-metal or metalloid to those atoms.", "Electrons between the atoms, as in an electride, count as an atom's unless the density has a maximum there."], "values": {"mean_charges_e": {"Y": 1.49, "Mg": 1.22, "Cu": -3.14, "Zn": -2.49}, "mean_basin_volumes_Å3": {"Y": 18.7, "Mg": 9.4, "Cu": 40.9, "Zn": 37.3}}, "structure": {"cell": {"a": 7.48, "c": 4.128}, "sites": [["Y", "3f", 0.4089, 0, 0], ["Mg", "3g", 0.7599, 0, 0.5], ["Cu", "1a", 0, 0, 0], ["Zn", "2d", "1/3", "2/3", 0.5]], "relaxed_in": "r²SCAN", "starting_structure": "a calculated one from the Open Quantum Materials Database"}, "ground_state": {"method": "r²SCAN", "program": "our DFT code", "energy_above_hull_meV_per_atom": 0, "magnetic_order": "none"}, "run_times": {"this_property": ["Our DFT code, r²SCAN single point with Bader charges (9 atoms, 588 k-points): 30 s on 4 vCPUs (AMD EPYC)."]}}